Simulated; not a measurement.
{"step": "CH2C(CH)O* → CH2C(C)O* + H*", "face": "η₂-CuAl(001)", "about": "Part of a network of reactions for the thermal atomic layer deposition of CuAl on itself. The slab was cut from the crystal at rev-vdW-DF2's lattice (a = 12.064, b = 4.085, c = 6.914 Å), and is 11.3 Å thick, with its lowest 70% of atoms held and Al and Cu outermost. That cell is monoclinic, with β = 124.9°. In rev-vdW-DF2 it had the lowest surface energy of 43 endings of 6 low-index faces that aren't polar, each in its smallest cell, at chemical potentials midway between those of the film's equilibria with its two neighbouring solids. In rev-vdW-DF2's tests of this slab with Cl, CO and an adatom, a finer k-mesh than the energies' moved an energy of adsorption by up to 0.02 eV (1.6%), a wider cell (where the site was the same) by 0.01 eV (1.1%), and more held layers by 0.05 eV (3.6%), where the percentages are of those energies' mean size. The film is taken to be this form of the crystal, though it may grow in another, or be amorphous.", "method": "Plane-wave PAW DFT in our DFT code. rev-vdW-DF2 made the structures and vibrations, from starts that learned potentials proposed, and r²SCAN+rVV10, optB88-vdW and RPBE are single points on those structures. optB88-vdW is close kin to rev-vdW-DF2, so their agreement shows little, and RPBE has no dispersion, so it binds large fragments too weakly. A star marks what is adsorbed. Each fragment is alone in its cell on a clean face, where a film that grows is crowded and rough. Energies are electronic, with no zero-point energy unless they say so. The slab is Al60Cu55, with its lowest 80 atoms held, in a cell of 1.23 nm² by 27.5 Å, with a dipole correction. Its k-mesh is 2×2 shifted for structures and 3×3 shifted for energies, which are extrapolated from a Gaussian smearing of 0.2 eV. Each energy had a search for lower electronic states. rev-vdW-DF2's also tested for a magnet, and the other methods have spin only where it found one. Wavenumbers are with the slab held still, so by the reduced mass the stretch of a bond to one of its atoms is too low, by up to about half where that atom is much the lighter. Reactants and products are each at their lowest found, and apart, from runs that aren't among those timed here. Atoms count as bonded within 1.22 times the sum of their covalent radii plus 0.1 Å, and hollows of different stacking aren't told apart.", "search": "The learned potential PET-MAD began 18 scans and 40 guesses with the bonds half made, and refined the lowest, which it also tried at 24 other places. Another learned potential climbed from 32 copies of the lowest tops. DFT tried 2 of the lowest paths, and a lower one may exist. Moves between sites and conformers are taken to be faster than the step. One calculator jumped between all these structures, which is the likely cause of any warning on its trajectory's energy.", "known_errors": ["Against 15 barriers of small molecules on Ru, Rh, Ir and NiAl, derived from measurements (three are those of functionals that match molecular beams, one of them RPBE), the mean absolute error was 0.41 eV (46% of the mean size) in rev-vdW-DF2, 0.50 (55%) in r²SCAN+rVV10, 0.35 (39%) in optB88-vdW and 0.16 (18%) in RPBE. On average rev-vdW-DF2 put the 7 from the gas 0.56 eV (77%) too low, the 5 splittings on the surface 0.29 eV (31%) too low and the 3 recombinations 0.28 eV (22%) too high. In rev-vdW-DF2, 29 differences between them of over 0.2 eV (0.87 on average) were 58% off, and 86% had the right sign. So rev-vdW-DF2 missed our pass mark (0.2 eV and 25%, with differences under 50% off and 85% right in sign). RPBE met it. Trends between faces are barely tested. No measured case had a halogen, a precursor or a large ligand, or was on Mo or a silicide.", "A random 162 steps were searched again on PET-MAD alone, about three times as hard and from another seed. In rev-vdW-DF2 its top was over 0.1 eV lower (about 14% of a typical barrier) in 24, and that much higher in 11. Only 10 of the lower ones were converged saddles that lead to the products, and those were at most 0.5 eV lower.", "As a test of the program alone, VASP made r²SCAN+rVV10 single points on the same structures for 1099 steps of smaller fragments without spin. Its barriers differed from our DFT code's by a mean 0.004 eV (0.6% of their mean size), and by at most 0.03."], "outcome": "The top is a saddle that was converged on DFT's forces, with a negative curvature along its mode. DFT relaxations from its two sides gave the structures before and after it. Those could stop at 0.05 eV/Å, so either may be a shelf and no true minimum.", "top_above_the_reactants_eV": {"rev-vdW-DF2": 1.42, "r²SCAN+rVV10": 1.44, "optB88-vdW": 1.49, "RPBE": 1.55, "range": "0.13 eV, 9% of their mean size (0.07 eV without RPBE)"}, "reaction_energy_eV": {"rev-vdW-DF2": 0.5, "r²SCAN+rVV10": 0.6, "optB88-vdW": 0.46, "RPBE": 0.56, "range": "0.14 eV, 26% of their mean size (0.14 eV without RPBE)", "signs": "agree"}, "rates": {"about": "By transition-state theory, at kT/h over the highest in free energy of the top and the two sides, with no tunnelling, diffusion or count of equivalent paths. Where two fragments meet, a constant is per site, and is to be multiplied by both coverages. The adsorbate's atoms vibrate harmonically on a rigid slab, with imaginary modes and those under 50 cm⁻¹ raised to that, which understates the entropy of what is loosely bound.", "°C": [200, 300, 400], "forward": {"rev-vdW-DF2_zero_point_change_to_the_top_eV": -0.15, "rev-vdW-DF2_prefactor_over_the_top_at_300_°C_per_s": "9.5e+12", "log10_rate_constant_per_s": {"rev-vdW-DF2": [-0.6, 1.8, 3.5], "r²SCAN+rVV10": [-0.8, 1.7, 3.4], "optB88-vdW": [-1.4, 1.2, 3.0], "RPBE": [-2.0, 0.6, 2.5], "range": [1.4, 1.2, 1.0], "range_without_RPBE": [0.8, 0.6, 0.5]}}, "backward": {"rev-vdW-DF2_zero_point_change_to_the_top_eV": -0.03, "rev-vdW-DF2_prefactor_over_the_top_at_300_°C_per_s": "9.5e+12", "log10_rate_constant_per_s": {"rev-vdW-DF2": [3.5, 5.2, 6.4], "r²SCAN+rVV10": [4.3, 5.9, 7.0], "optB88-vdW": [2.3, 4.2, 5.6], "RPBE": [2.8, 4.6, 5.9], "range": [2.0, 1.7, 1.4], "range_without_RPBE": [2.0, 1.7, 1.4]}}}, "in_rev-vdW-DF2": {"apart": {"CH2C(CH)O*": "C to 1 Al and 1 Cu; C to 1 Al; O to 1 Al", "CH2C(C)O*": "C to 2 Al and 2 Cu; C to 1 Al (×2); O to 1 Al", "H*": "H to 1 Al"}, "along_the_path": {"before": {"eV_against_the_top_on_the_structures_mesh": -1.39, "parting_C1–H2_Å": 1.1, "bonded": "C to 1 Al and 1 Cu; C to 1 Al; O to 1 Al"}, "top": {"eV_against_the_top_on_the_structures_mesh": 0.0, "parting_C1–H2_Å": 1.98, "bonded": "C to 1 Al and 2 Cu; H to 1 Cu; C to 1 Al (×2); O to 1 Al"}, "after": {"eV_against_the_top_on_the_structures_mesh": -0.4, "parting_C1–H2_Å": 3.03, "bonded": "C to 1 Al and 2 Cu; H to 1 Al and 1 Cu; C to 1 Al (×2); O to 1 Al"}}, "at_the_top": {"bonds_to_the_slab_Å": {"C1–Al(s)": [1.92], "C1–Cu(s)": [2.0, 2.17], "H2–Cu(s)": [1.52], "C3–Al(s)": [2.55], "C4–Al(s)": [2.1], "O7–Al(s)": [1.81]}, "own_bonds_Å": {"C1–C3": 1.42, "C3–C4": 1.44, "C4–H5": 1.09, "C4–H6": 1.09, "C3–O7": 1.33}, "bader_charge_e": -2.32, "bader_charges_e": {"C1": -1.05, "H2": -0.11, "C3": 0.6, "C4": -0.5, "H5": 0.04, "H6": 0.03, "O7": -1.32}, "work_function_eV": {"clean": 4.09, "with_it": 4.28}, "d_band_centre_of_the_bonded_atoms_when_clean_eV": -3.59, "largest_move_of_a_slab_atom_Å": 0.44, "wavenumbers_cm-1": "661i 173 203 247 308 349 351 397 546 658 692 694 862 961 1023 1274 1311 1407 1752 3007 3089", "structure_Å": "C1 0.00 0.00 0.92; H2 -0.23 -1.88 1.51; C3 1.16 0.26 1.70; C4 1.44 1.59 2.18; H5 2.32 1.67 2.82; H6 0.58 2.18 2.51; O7 2.13 -0.64 1.78; Cu(s) 0.66 0.20 -1.14; Cu(s) -0.43 -1.73 0.01; Al(s) -1.62 0.75 0.23; Al(s) 2.17 -1.54 0.21; Al(s) 1.85 2.27 0.23"}}, "run_times": ["a search for a fragment's poses with the learned potential PET-MAD (122 atoms): 1,121 s on 16 vCPUs (Intel Xeon).", "a search for a step's saddles with the learned potential PET-MAD (122 atoms): 1,298 s on 16 vCPUs (Intel Xeon).", "rev-vdW-DF2 search for a saddle and its ends in our DFT code, with the learned potential PET-MAD choosing the steps (122 atoms): 2,118 s on 16 vCPUs (Intel Xeon).", "rev-vdW-DF2 relaxation of a slab in our DFT code (115 atoms): 109 s on 16 vCPUs (Intel Xeon).", "rev-vdW-DF2 single point on a slab in our DFT code, with a search for lower electronic states, 3 runs (115 to 122 atoms): 61 to 696 s each on 16 vCPUs (Intel Xeon).", "r²SCAN+rVV10 single point on a slab in our DFT code, with a search for lower electronic states, 2 runs (115 to 122 atoms): 171 to 259 s each on 16 vCPUs (AMD EPYC).", "optB88-vdW single point on a slab in our DFT code, with a search for lower electronic states, 2 runs (115 to 122 atoms): 135 to 266 s each on 16 vCPUs (Intel Xeon).", "RPBE single point on a slab in our DFT code, with a search for lower electronic states, 2 runs (115 to 122 atoms): 43 to 101 s each on 16 vCPUs (AMD EPYC, Intel Xeon).", "searches for saddles and their ends with a learned potential, and not DFT (122 atoms): 20 s on one shared H100.", "rev-vdW-DF2 force constants of an adsorbate by finite differences in our DFT code, 2 runs (122 atoms): 512 to 1,428 s each on 16 vCPUs (AMD EPYC, Intel Xeon)."]}